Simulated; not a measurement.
{"material": "amorphous SiO₂/largely crystalline HfO₂ with an oxide layer of 75% Zr and 25% Lu", "family": "dipole layers between amorphous silica and largely crystalline hafnia", "design": {"dopant": "Zr", "codopant": "Lu", "share": 25}, "added_cations_1e14_per_cm2": {"Lu": 1.81, "Zr": 5.44}, "method": "Learned potentials made this structure. NEP89 quenched the two films, and PET-MAD relaxed them, and then, with every mass set to 25 u, melted the middle of the stack at 5000 K, held it at 3200 K for 4.5 ps, cooled it to 1400 K in 9 ps and then to 100 K, and relaxed it. r²SCAN at 500 eV (PAW, Γ point, dipole correction) then relaxed it for up to 12 steps, towards 0.12 eV/Å. Atoms tagged 0 stayed where the potentials put them, and those tagged 2 moved as one body. The undoped stacks' and crystalline oxides' values were calculated beforehand in the DFT code, with the same PAW files. A threshold shift is the vacuum step of a blank, which is the same stack with a layer of HfO₂, less this stack's.", "check_against_measurements": "This method missed its check: for six elements, differences between mean shifts were 0.32 V off, where 0.25 was allowed and predicting no change gives 0.44. That supports a large change's direction, and not its size. The other quantities are unchecked. No measured shift was compared for Lu. No measured shift was compared for Zr.", "limits": "There is no silicon channel, gate metal or fixed charge, and the layer was put at the interface by hand. The potentials have no explicit long-range electrostatics. PET-MAD's energies favour large dipoles more than r²SCAN's do, so it probably exaggerates differences between layers. The slab's free faces can set its gap. The melt's height is fixed by an assumed volume for each oxide, which the added thickness mostly repeats.", "note": "This is one small glass. Its step scatters from glass to glass by 0.6 to 1.2 V, depending on the layer, so only the mean of many is a prediction. A state's shares are as the DFT code divides it among the atoms, and another division would give other shares.", "zero_of_the_shifts": "The blank only adds HfO₂ to HfO₂, which should shift nothing, yet its vacuum step lies 0.26 ± 0.05 V from that of the stack with no layer, for an unknown cause. So the zero of these shifts is unsure by about that much, and those from the blank were mostly more negative than the measured ones. This layer's mean shift is negative from the blank and positive from the stack with no layer, so the calculation doesn't show which way it moves a threshold.", "threshold_shift_of_all_cells_V": {"mean": -0.093, "standard_error": 0.061, "cells": 127, "mean_from_the_stack_with_no_layer": 0.165}, "r2SCAN": {"vacuum_step_hafnia_less_silica_eV": -1.384, "slab_gap_eV": 4.05, "highest_filled_state_shares": {"Si": 0.01, "O": 0.91, "Hf": 0.05, "Zr": 0.01, "Lu": 0.03}, "lowest_empty_state_shares": {"Si": 0.03, "O": 0.36, "Hf": 0.05, "Zr": 0.55, "Lu": 0.01}, "threshold_shift_V": -0.449, "largest_force_left_eV_per_angstrom": 0.118, "dopants": {"Lu": {"effective_coordination_number": 5.76, "oxygen_bond_angstrom": 2.242, "share_of_its_oxygens_on_Si": 0.55, "share_of_its_oxygens_on_Hf": 0.36}, "Zr": {"effective_coordination_number": 5.25, "oxygen_bond_angstrom": 2.082, "share_of_its_oxygens_on_Si": 0.36, "share_of_its_oxygens_on_Hf": 0.56}}, "Si_O_Si_bridges": 41, "oxygens_on_one_Si": 14, "O_O_bonds": 0}, "structure_from_the_learned_potentials": {"cell_angstrom": [10.5, 10.5, 29.0], "elements": "Si O O O O Si O Si O O O O O O O O Si O O O O Si Si O Si Si Si Si O O O O O O O O O Si O O O Si Si O O O Si O Si Si Si Si O O Si O O O O O O O Si Si O O Si Si O Si O O Hf O O O Hf O O Hf O Hf Hf Hf O O O Hf Hf Hf O O O O O O O O O O O Hf O Hf Hf O O O Hf Hf O Hf O Hf O O O O O Hf Hf O O O O O Hf O O O O Hf Hf O Hf O O O O O O O Hf Hf Zr Zr O O Zr Lu O O O Zr O O O O Zr O O Lu O O O O Zr", "tags": "11111001100110100000000001110111011111111100100110011011011010110000000121211111112121121212121212212222112111111121222221222111221221112222122211111111111111111111111", "positions_angstrom": [[2.512, 10.302, 10.928], [4.649, 2.674, 12.972], [7.028, 9.5, 12.42], [2.447, 9.104, 12.022], [4.013, 10.49, 10.298], [8.188, 0.898, 6.686], [1.486, 5.811, 5.038], [4.044, 4.17, 13.153], [0.2, 7.755, 12.246], [5.612, 6.841, 7.034], [10.018, 4.666, 8.297], [10.004, 2.656, 11.867], [7.655, 5.463, 15.992], [2.063, 1.444, 7.657], [8.645, 9.378, 10.288], [3.98, 1.221, 5.709], [5.26, 0.381, 6.28], [0.76, 6.857, 7.353], [5.217, 0.581, 7.88], [10.128, 4.132, 5.79], [8.543, 2.496, 7.013], [6.962, 6.324, 7.832], [1.515, 7.2, 5.947], [6.756, 0.891, 5.874], [4.861, 9.972, 8.988], [1.445, 8.398, 13.094], [0.733, 2.152, 10.949], [9.932, 10.371, 14.021], [9.312, 0.175, 5.712], [3.521, 4.862, 11.735], [9.166, 6.157, 10.68], [0.981, 5.356, 12.077], [3.102, 7.544, 6.16], [9.551, 10.346, 12.467], [5.406, 4.73, 14.074], [1.757, 1.083, 11.632], [6.234, 9.393, 9.579], [8.551, 4.218, 16.464], [1.629, 10.071, 9.608], [0.091, 1.622, 9.519], [6.762, 5.633, 9.284], [8.369, 2.744, 11.812], [1.259, 4.335, 5.751], [4.125, 8.691, 8.295], [1.739, 5.717, 9.602], [7.865, 5.227, 6.967], [2.407, 1.551, 6.027], [6.125, 9.104, 16.509], [10.111, 6.277, 11.994], [0.943, 5.465, 8.174], [9.067, 4.085, 7.046], [7.714, 9.17, 8.981], [7.955, 3.819, 10.68], [0.387, 9.993, 7.576], [8.191, 10.228, 11.602], [2.131, 7.302, 14.082], [1.448, 0.438, 5.331], [7.765, 1.301, 11.373], [7.132, 7.372, 14.666], [7.754, 7.709, 8.265], [1.716, 3.358, 10.553], [8.077, 10.421, 8.031], [7.675, 5.414, 10.606], [2.068, 4.86, 10.964], [0.643, 8.482, 5.394], [5.111, 9.277, 5.955], [0.287, 9.986, 5.953], [4.492, 8.036, 6.838], [2.027, 2.975, 5.293], [0.948, 0.635, 8.578], [1.867, 4.512, 7.254], [10.215, 6.89, 15.489], [8.408, 9.737, 22.424], [8.814, 2.76, 20.232], [4.527, 9.73, 23.91], [3.508, 2.78, 20.282], [9.843, 0.759, 19.782], [3.335, 9.788, 16.482], [4.888, 6.593, 16.273], [6.716, 7.239, 16.971], [9.114, 1.482, 18.039], [9.406, 7.997, 19.716], [0.573, 0.975, 23.521], [4.746, 8.076, 19.864], [7.293, 0.988, 22.141], [8.53, 6.219, 20.34], [8.748, 4.326, 18.099], [5.824, 0.983, 23.535], [10.076, 8.538, 16.372], [3.165, 6.221, 22.43], [3.575, 6.142, 20.23], [1.718, 9.723, 23.948], [10.005, 3.956, 15.814], [4.527, 6.224, 23.912], [6.083, 7.027, 18.828], [1.719, 6.22, 23.949], [8.875, 9.612, 15.0], [6.972, 6.236, 23.962], [1.722, 2.721, 23.948], [1.694, 2.588, 16.686], [4.577, 4.48, 21.947], [0.575, 7.973, 23.526], [4.573, 0.978, 21.949], [0.574, 4.473, 23.524], [2.3, 2.712, 18.555], [5.867, 9.674, 19.967], [4.53, 2.732, 23.904], [6.191, 1.058, 18.121], [10.426, 1.784, 16.419], [2.101, 9.807, 18.286], [3.292, 9.775, 20.231], [7.32, 2.682, 18.529], [3.398, 7.964, 18.363], [9.777, 4.682, 19.816], [9.82, 0.987, 21.937], [3.468, 4.452, 18.25], [9.824, 7.982, 21.942], [4.577, 7.972, 21.952], [9.777, 9.736, 23.895], [5.824, 4.483, 23.537], [8.41, 6.236, 22.43], [8.69, 7.971, 17.767], [7.295, 7.984, 22.144], [6.973, 2.734, 23.957], [6.97, 9.734, 23.954], [8.562, 9.766, 20.323], [4.823, 4.335, 19.792], [3.625, 1.004, 18.245], [2.046, 0.973, 22.133], [9.778, 6.231, 23.903], [1.199, 1.22, 19.261], [8.408, 2.737, 22.426], [3.163, 9.724, 22.431], [2.902, 4.372, 14.28], [4.919, 0.867, 19.882], [0.58, 10.44, 16.867], [9.822, 4.485, 21.941], [2.051, 7.971, 22.14], [7.295, 4.49, 22.146], [2.047, 4.472, 22.135], [7.632, 2.88, 16.246], [9.781, 2.733, 23.897], [5.826, 7.98, 23.539], [3.163, 2.724, 22.426], [6.344, 9.135, 14.247], [5.005, 0.476, 16.61], [0.816, 9.483, 14.155], [0.368, 9.379, 19.396], [2.146, 6.259, 18.462], [4.141, 4.576, 16.179], [6.115, 0.602, 14.791], [4.484, 8.608, 14.292], [7.72, 3.275, 13.236], [6.104, 2.513, 14.37], [2.328, 5.851, 16.443], [6.879, 5.935, 11.905], [4.816, 2.49, 15.945], [9.342, 5.664, 13.282], [3.335, 7.861, 15.773], [6.052, 2.625, 20.168], [1.043, 4.179, 19.099], [0.912, 5.374, 14.769], [6.026, 4.203, 18.197], [1.383, 8.072, 17.241], [0.377, 6.548, 19.415], [10.162, 1.371, 14.526], [7.364, 5.641, 13.797]]}, "structure_after_r2SCAN": {"cell_angstrom": [10.5, 10.5, 29.0], "elements": "Si O O O O Si O Si O O O O O O O O Si O O O O Si Si O Si Si Si Si O O O O O O O O O Si O O O Si Si O O O Si O Si Si Si Si O O Si O O O O O O O Si Si O O Si Si O Si O O Hf O O O Hf O O Hf O Hf Hf Hf O O O Hf Hf Hf O O O O O O O O O O O Hf O Hf Hf O O O Hf Hf O Hf O Hf O O O O O Hf Hf O O O O O Hf O O O O Hf Hf O Hf O O O O O O O Hf Hf Zr Zr O O Zr Lu O O O Zr O O O O Zr O O Lu O O O O Zr", "tags": "11111001100110100000000001110111011111111100100110011011011010110000000121211111112121121212121212212222112111111121222221222111221221112222122211111111111111111111111", "positions_angstrom": [[2.508, 10.305, 10.914], [4.613, 2.687, 12.871], [7.008, 9.501, 12.371], [2.418, 9.085, 11.977], [4.013, 10.494, 10.296], [8.188, 0.898, 6.686], [1.486, 5.811, 5.038], [4.0, 4.173, 13.081], [0.156, 7.755, 12.166], [5.612, 6.841, 7.034], [10.018, 4.666, 8.297], [9.982, 2.659, 11.844], [7.567, 5.484, 15.945], [2.063, 1.444, 7.657], [8.652, 9.361, 10.266], [3.98, 1.221, 5.709], [5.26, 0.381, 6.28], [0.76, 6.857, 7.353], [5.217, 0.581, 7.88], [10.128, 4.132, 5.79], [8.543, 2.496, 7.013], [6.962, 6.324, 7.832], [1.515, 7.2, 5.947], [6.756, 0.891, 5.874], [4.861, 9.972, 8.988], [1.398, 8.382, 13.027], [0.719, 2.153, 10.938], [9.906, 10.362, 13.96], [9.312, 0.175, 5.712], [3.496, 4.912, 11.686], [9.102, 6.16, 10.628], [0.918, 5.344, 12.032], [3.102, 7.544, 6.16], [9.547, 10.337, 12.405], [5.337, 4.729, 14.022], [1.744, 1.081, 11.618], [6.236, 9.396, 9.574], [8.448, 4.217, 16.377], [1.639, 10.072, 9.59], [0.083, 1.62, 9.509], [6.718, 5.62, 9.26], [8.348, 2.738, 11.772], [1.259, 4.335, 5.751], [4.125, 8.691, 8.295], [1.728, 5.732, 9.59], [7.865, 5.227, 6.967], [2.407, 1.551, 6.027], [6.0, 9.099, 16.42], [10.057, 6.278, 11.931], [0.943, 5.465, 8.174], [9.067, 4.085, 7.046], [7.713, 9.167, 8.971], [7.934, 3.802, 10.63], [0.387, 9.993, 7.576], [8.179, 10.224, 11.561], [2.059, 7.268, 14.006], [1.448, 0.438, 5.331], [7.749, 1.294, 11.329], [7.028, 7.374, 14.588], [7.754, 7.709, 8.265], [1.705, 3.359, 10.543], [8.077, 10.421, 8.031], [7.629, 5.392, 10.576], [2.039, 4.869, 10.941], [0.643, 8.482, 5.394], [5.111, 9.277, 5.955], [0.287, 9.986, 5.953], [4.492, 8.036, 6.838], [2.027, 2.975, 5.293], [0.948, 0.635, 8.578], [1.867, 4.512, 7.254], [10.127, 6.883, 15.406], [8.287, 9.729, 22.319], [8.69, 2.75, 20.133], [4.406, 9.722, 23.805], [3.399, 2.769, 20.187], [9.718, 0.748, 19.676], [3.22, 9.789, 16.388], [4.785, 6.574, 16.192], [6.602, 7.24, 16.894], [8.986, 1.46, 17.935], [9.266, 7.989, 19.608], [0.452, 0.967, 23.416], [4.619, 8.079, 19.764], [7.172, 0.98, 22.036], [8.41, 6.204, 20.237], [8.675, 4.287, 18.002], [5.704, 0.975, 23.43], [9.972, 8.519, 16.3], [3.044, 6.213, 22.325], [3.442, 6.14, 20.13], [1.597, 9.715, 23.844], [9.886, 3.95, 15.703], [4.406, 6.216, 23.807], [5.965, 7.032, 18.753], [1.598, 6.212, 23.844], [8.829, 9.611, 14.919], [6.851, 6.228, 23.858], [1.601, 2.714, 23.843], [1.578, 2.62, 16.612], [4.456, 4.472, 21.842], [0.454, 7.965, 23.421], [4.452, 0.97, 21.844], [0.453, 4.465, 23.42], [2.184, 2.707, 18.478], [5.728, 9.683, 19.864], [4.409, 2.724, 23.799], [6.062, 1.073, 18.019], [10.333, 1.779, 16.342], [1.989, 9.803, 18.18], [3.157, 9.767, 20.121], [7.207, 2.675, 18.444], [3.295, 7.946, 18.248], [9.673, 4.68, 19.72], [9.699, 0.979, 21.832], [3.378, 4.432, 18.155], [9.704, 7.974, 21.837], [4.456, 7.964, 21.847], [9.656, 9.728, 23.79], [5.703, 4.475, 23.432], [8.289, 6.228, 22.325], [8.557, 7.949, 17.664], [7.174, 7.976, 22.039], [6.852, 2.726, 23.852], [6.849, 9.726, 23.849], [8.437, 9.756, 20.223], [4.719, 4.344, 19.695], [3.501, 1.006, 18.139], [1.925, 0.965, 22.028], [9.658, 6.223, 23.798], [1.074, 1.219, 19.176], [8.287, 2.729, 22.321], [3.042, 9.716, 22.326], [2.828, 4.33, 14.184], [4.792, 0.877, 19.777], [0.484, 10.445, 16.768], [9.701, 4.477, 21.836], [1.93, 7.964, 22.035], [7.174, 4.482, 22.041], [1.926, 4.464, 22.03], [7.504, 2.901, 16.139], [9.66, 2.725, 23.792], [5.705, 7.972, 23.434], [3.042, 2.716, 22.322], [6.236, 9.129, 14.159], [4.886, 0.479, 16.506], [0.783, 9.466, 14.096], [0.215, 9.368, 19.239], [2.03, 6.247, 18.368], [4.029, 4.555, 16.075], [6.041, 0.598, 14.702], [4.376, 8.618, 14.21], [7.682, 3.27, 13.184], [6.049, 2.499, 14.289], [2.217, 5.826, 16.354], [6.808, 5.897, 11.863], [4.721, 2.479, 15.841], [9.276, 5.681, 13.215], [3.242, 7.855, 15.702], [5.937, 2.627, 20.074], [0.962, 4.187, 19.061], [0.822, 5.35, 14.678], [5.955, 4.24, 18.128], [1.295, 8.067, 17.125], [0.238, 6.542, 19.275], [10.114, 1.37, 14.451], [7.305, 5.64, 13.749]]}, "run_times": ["melt and quench of 2 cells with the learned potential PET-MAD, 64 runs (167 atoms): 2,313 to 8,141 s each on 4 vCPUs (AMD EPYC, Intel Xeon).", "r²SCAN relaxation, 128 runs (167 atoms): 123 to 738 s each on 16 vCPUs (AMD EPYC, Intel Xeon).", "HSE06 single point, 4 runs (167 atoms): 659 to 696 s each on 16 vCPUs (AMD EPYC)."]}